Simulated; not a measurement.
{"material": "amorphous Hf₅₉Ta₂₂Al₁₉ oxide", "nominal_atomic_percent": {"Al": 6.3, "Hf": 19.57, "O": 66.83, "Ta": 7.3}, "how_its_cells_were_made": "The learned potential PET-MAD-S 1.6 cooled 6 melts of about 102 atoms (starting temperature 4200 to 4500 K) at 92 to 99 K/ps, with its pressure corrected to DFT's, to 45% of their starting temperature, and then to 300 K in a few ps. VASP, in r²SCAN+rVV10 without spin, then relaxed each glass's atoms and volume at 0 K. Springs kept the hot anions from pairing. So fast a quench leaves more disorder than a real glass has, and the composition may really crystallise or unmix.", "cell": "Number 5 of 6. One cell's values scatter about the glass's.", "atoms_in_the_cell": {"Al": 7, "Hf": 20, "O": 68, "Ta": 7}, "structure": {"method": "A learned potential's quench, last relaxed in r²SCAN+rVV10 by our DFT code.", "cubic_cell_side_angstrom": 10.581, "positions_angstrom": {"Al": [[8.12, 5.5, 0.97], [9.45, 3.5, 3.94], [8.59, 0.03, 3.7], [6.82, 7.91, 3.08], [6.86, 10.44, 1.15], [0.03, 1.53, 9.01], [4.98, 6.74, 8.15]], "Hf": [[3.01, 1.08, 6.92], [0.8, 1.06, 3.72], [8.26, 10.04, 9.11], [3.03, 4.66, 9.46], [3.35, 5.59, 1.93], [6.37, 2.86, 2.36], [5.7, 3.74, 7.24], [8.37, 3.29, 9.65], [7.54, 5.24, 5.14], [8.15, 6.71, 8.13], [8.97, 8.85, 5.85], [1.54, 9.1, 5.55], [0.73, 3.48, 6.51], [5.02, 1.69, 9.6], [0.01, 6.68, 10.09], [3.87, 3.7, 4.29], [5.47, 7.73, 0.33], [5.52, 9.57, 7.88], [2.4, 9.07, 9.34], [5.67, 0.26, 4.45]], "O": [[1.63, 6.56, 2.56], [6.32, 6.55, 4.16], [8.84, 1.37, 9.7], [9.84, 8.19, 1.93], [3.05, 8.52, 4.24], [2.21, 0.43, 5.06], [3.63, 9.15, 0.48], [2.45, 3.89, 2.72], [1.76, 5.02, 0.44], [4.27, 7.42, 2.27], [3.9, 0.13, 8.87], [6.38, 6.83, 9.2], [4.22, 0.09, 2.94], [1.72, 4.63, 7.93], [0.63, 2.83, 4.58], [5.3, 7.51, 6.61], [7.6, 3.7, 3.67], [8.55, 10.03, 0.62], [4.25, 8.16, 8.86], [6.04, 1.41, 0.75], [9.31, 5.44, 3.84], [0.24, 2.91, 10.2], [8.44, 6.9, 6.05], [5.16, 2.17, 3.99], [7.69, 3.75, 0.97], [0.82, 5.31, 5.69], [4.77, 10.57, 6.26], [1.62, 1.58, 1.89], [2.72, 7.28, 6.25], [4.16, 6.0, 0.06], [3.66, 5.74, 4.16], [5.5, 4.44, 5.4], [10.14, 6.01, 8.18], [0.57, 10.57, 9.9], [7.53, 8.76, 7.55], [9.26, 0.17, 7.39], [2.18, 9.75, 7.39], [4.96, 4.23, 2.34], [6.15, 9.01, 1.83], [1.34, 1.79, 7.77], [8.23, 8.77, 3.84], [7.64, 0.01, 5.38], [10.36, 10.2, 4.97], [2.82, 2.95, 5.82], [0.16, 8.18, 6.91], [6.48, 3.15, 9.12], [4.35, 2.38, 7.77], [4.4, 5.15, 8.01], [5.57, 8.81, 4.28], [7.12, 0.65, 2.85], [7.27, 5.05, 7.24], [10.14, 3.31, 2.31], [9.62, 2.72, 7.81], [3.58, 2.97, 10.28], [6.38, 9.4, 10.01], [1.05, 8.32, 0.18], [9.85, 5.84, 1.25], [6.57, 0.58, 8.42], [1.51, 9.72, 2.39], [9.1, 1.67, 4.36], [0.18, 7.83, 4.53], [6.89, 2.3, 6.38], [9.89, 0.31, 2.49], [8.53, 5.38, 9.8], [9.19, 8.06, 9.49], [7.01, 6.74, 1.51], [1.88, 7.0, 8.93], [9.16, 3.68, 5.74]], "Ta": [[1.17, 6.48, 7.09], [1.08, 3.25, 1.32], [10.47, 6.77, 3.05], [3.33, 9.21, 2.37], [10.45, 9.73, 1.05], [4.46, 7.3, 4.89], [8.59, 1.72, 6.27]]}}, "density": {"method": "The volume that VASP's r²SCAN+rVV10 gave after the learned potential's quench.", "known_error": "It was 4% from the measured density (root mean square) in 45 oxide glasses and dense films.", "g_per_cm3": 8.57}, "thermal_conductivity": {"method": "Calculated by the harmonic theory of Allen and Feldman, in r²SCAN+rVV10 without spin, by our plane-wave PAW DFT code. That relaxed the cell's atoms again at its volume, to 0.003 eV/Å, and found its force constants by perturbation theory, at 500 eV and Γ. They were interpolated to 4×4×4 wavevectors, with the long-ranged forces of the Born charges. A mode's diffusivity sums its couplings to the others by the heat flux, and we gave that sum's delta function a Gaussian's standard deviation of 1.2 meV, which is four spacings of the lower half of the modes. The modes have Bose–Einstein statistics, and the structure is frozen at every temperature. Anharmonicity, the long free paths of sound waves, any electrons' heat and a film's interfaces are left out.", "known_error": "It usually reads low, and it failed its check on films. For about 55 bulk oxide glasses at room temperature, it gave a median 0.8 of the measured value, and 0.65 to 1.1 for eight in ten. About a quarter of those were measured as diffusivities, which we multiplied by our own heat capacities. For 19 oxide and nitride films the median was 0.8 too, but that range was 0.5 to 1.6, and it predicted the changes between one laboratory's films no better than assuming none. In–Zn and In–Ga–Zn oxides read 0.45 to 0.75, and no oxide of Hf or Zr could be checked. Other temperatures are nearly unchecked, and the cold values can be much lower still, as Si₃N₄'s was at 100 K.", "at_300_k_w_per_m_k": 0.869, "along_x_y_and_z_at_300_k_w_per_m_k": [0.796, 0.87, 0.94], "by_temperature_w_per_m_k": {"100 K": 0.398, "150 K": 0.567, "200 K": 0.699, "250 K": 0.797, "300 K": 0.869, "400 K": 0.961, "500 K": 1.01, "600 K": 1.05}}, "dielectric_response": {"method": "Perturbation theory in r²SCAN+rVV10 by our DFT code, on a shifted 2×2×2 mesh, with the ions' part from the harmonic modes at Γ. One soft mode can dominate that part in a cell.", "known_error": "These weren't themselves checked against measurements. In 356 oxide cells both constants were a median 2% above those of a method in VASP, whose static constant erred by about 25% against measured oxides. That one was 1.6 to 1.8 times too high for five of nine films with much La or Zr, and only 0.4 to 0.6 of the four highest measured constants, those of Nb₂O₅, SrTa₂O₆, LaLuO₃ and a bismuth borate.", "electronic_dielectric_constant": 4.34, "static_dielectric_constant": 19.7, "mean_born_charges_e": {"Al": 3.11, "Hf": 5.13, "O": -2.42, "Ta": 5.74}}, "run_times": ["r²SCAN+rVV10 relaxation, perturbation theory with a field and Allen–Feldman sums in our DFT code (102 atoms): 510 s on 16 vCPUs (AMD EPYC)."]}